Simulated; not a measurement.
{"formula": "K2Pb2S3", "space_group": "I2_13", "property": "relaxed structure and formation energy", "method": {"name": "r²SCAN+rVV10", "program": "dft", "known_error": "On compounds with a large volume per atom in our tests, it missed measured formation enthalpies by 0.06 eV per atom and volumes by 1.7% on average. Its competing phases and elements may have used any of our builds. Put on one zero, their energies agreed within 0.13 meV per atom in nine of ten, but about one magnetic run in fifty ended in another state."}, "notes": ["A learned potential took the relaxation's first steps, and DFT finished it. No distortion of lower symmetry was looked for, except any that an order of spins or orbitals brings, so the crystal may be unstable against one.", "The values with spin–orbit coupling rest on a further run, with no atom moved. All the others leave it out. In our tests on four compounds of Pb, formation energies lay 0.12 eV per atom below measured enthalpies on average without the coupling, and 0.03 below with it.", "The hull is built from a list of measured and predicted phases of these elements, in the same method. Most of those were relaxed by a learned potential and then loosely by DFT, which in a few left the potential's cell as it was.", "Without spin–orbit coupling, which lowers free atoms of Tl, Pb, Bi and Po, the cohesive energy is too high.", "The formation energy is relative to bcc K, fcc Pb and orthorhombic S₈.", "Without spin–orbit coupling, the gap in r²SCAN+rVV10 of a compound of Pb, Bi or Po can be far wider than the real one, as it is in PbTe and Bi₂Te₃.", "With spin–orbit coupling a gap in r²SCAN+rVV10 is usually too narrow, so it needn't be nearer the real one than the gap without."], "structure": {"cell": {"a": 9.415}, "sites": [["K", "8a", 0.0538, 0.0538, 0.0538], ["Pb", "8a", 0.2789, 0.2789, 0.2789], ["S", "12b", 0.3398, 0, 0.25]], "relaxed_in": "r²SCAN+rVV10", "before_relaxation": {"source": "a calculated one, made by putting other elements into a structure from the Materials Project or the Crystallography Open Database and relaxing it with the learned potential PET-OMat", "space_group": "I2_13", "cell": {"a": 9.853}, "sites": [["K", "8a", 0.0444, 0.0444, 0.0444], ["Pb", "8a", 0.2657, 0.2657, 0.2657], ["S", "12b", 0.326, 0, 0.25]]}}, "values": {"formation_energy_eV_per_atom": -0.948, "energy_above_hull_meV_per_atom": 44, "cohesive_energy_eV_per_atom": 3.42, "band_gap_eV": 1.88, "gap_is_direct": false, "least_direct_gap_eV": 1.92, "density_g_per_cm3": 4.69, "volume_Å3_per_atom": 29.81, "magnetic_order": "none", "formation_energy_with_spin_orbit_eV_per_atom": -0.899, "band_gap_with_spin_orbit_eV": 1.2, "least_direct_gap_with_spin_orbit_eV": 1.27, "dimensions_of_bonding": 3, "is_polar": false, "nearest_neighbours_Å": {"Pb–S": 2.7, "K–S": 3.07}, "neighbours": {"K": "6 S (3 at 3.07 and 3 at 3.30 Å)", "Pb": "3 S at 2.70 Å [PbS₃ trigonal pyramid]", "S": "2 Pb at 2.70 Å (155° apart) and 4 K (2 at 3.07 and 2 at 3.30 Å)"}, "shortest_distances_of_other_pairs_Å": {"K–Pb": 3.67, "K–K": 3.83}, "lowest_mixture_of_other_formulas": [{"formula": "K2PbS2", "space_group": "P2_1/c", "share_of_atoms": 0.714, "formation_energy_eV_per_atom": -1.064, "structure_is_from": "OQMD"}, {"formula": "PbS", "space_group": "Fm-3m", "share_of_atoms": 0.286, "formation_energy_eV_per_atom": -0.671, "structure_is_from": "the Materials Project"}], "energy_above_that_mixture_meV_per_atom": 4}, "notes_on_the_results": {"notes": ["Through its 3 S, Pb shares corners with 3 Pb (Pb–S–Pb 155°). That count leaves out K.", "The crystal lies 44 meV per atom above another structure of this formula, one from our own calculations in space group Fdd2. That structure has a formation energy of −0.993 eV per atom and 27.7 Å³ per atom, and is listed with 14 atoms in its primitive cell. On its own mesh of k-points, that structure's gap is 2.3 eV in r²SCAN+rVV10.", "No moments survive from a start with parallel spins.", "The band gap is indirect, from a point near k = (0.73, 0.27, 0.2) to a point near k = (0.45, 0, 0). At their nearest, the two edges' k-points lie 0.29 Å⁻¹ apart. The least direct gap lies at a point near k = (0.5, 0, 0). Here k is in the reciprocal axes of the conventional cell."]}, "run_times": {"relaxation_and_ground_state": ["The learned potential PET-MAD, first guess at the structure, which DFT may not use (14 atoms): 16 s on 4 vCPUs (AMD EPYC).", "r²SCAN+rVV10 single point, 3 runs (14 atoms): from 11 s (3×3×3 k-mesh, spin-polarised) to 30 s (5×5×5 k-mesh) on 4 vCPUs, summing to 52 s.", "r²SCAN+rVV10 relaxation (14 atoms, 3×3×3 k-mesh, 5 steps): 34 s on 4 vCPUs (AMD EPYC).", "r²SCAN+rVV10 single point with band energies (14 atoms, 3×3×3 k-mesh, bands at 25 k-points): 10 s on 16 vCPUs (AMD EPYC).", "r²SCAN+rVV10 single point with band energies (14 atoms, 3×3×3 k-mesh, bands at 18 k-points): 16 s on 4 vCPUs (AMD EPYC).", "r²SCAN+rVV10+SOC single point with band energies, 2 runs (14 atoms, 3×3×3 k-mesh): 15 s (bands at 10 k-points) and 25 s (with a search for the band edges over many further k-points) on 16 vCPUs (AMD EPYC).", "Together these used 21 vCPU-minutes."]}}